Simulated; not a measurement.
{"formula": "Mg4Te3S", "space_group": "Pmn2_1", "property": "Pockels effect", "method": {"name": "r²SCAN perturbation theory for χ⁽²⁾, the Raman tensors and the Born charges, and r²SCAN+rVV10 finite displacements for the vibrations at Γ, in a clamped cell at 0 K and at low optical frequency", "program": "The DFT code for χ⁽²⁾, the Raman tensors and the refractive indices for the vibrations, the Born charges and the clamped permittivity for the crystal's structure, with our own scripts for combining those by Veithen, Gonze and Ghosez's formula", "known_error": "In our tests on ten bulk crystals with gaps over 1.5 eV in r²SCAN, a main entry was typically 16% from the measured one and 0.6 to 1.3 times it, but three or four times off against films of AlN and GaN, and other entries were rougher."}, "notes": ["r is in Voigt's notation, with x, y and z along a, b and c. Symmetry gives the entries that aren't listed, and all change sign in the inverted crystal.", "Each largest value is over all polarisations of the light and directions of the field. The field's sense, which isn't given, is the one that makes r positive, and its parts' signs follow that.", "A field E changes the refractive index n by −n³rE/2.", "The values leave out spin–orbit coupling.", "The remaining notes are on the crystal's structure and ground state.", "The gap in r²SCAN+rVV10 is typically 20 to 30% too narrow, by our tests.", "With spin–orbit coupling a gap in r²SCAN+rVV10 is usually too narrow, so it needn't be nearer the real one than the gap without."], "caution": "The crystal's structure or ground state is in some doubt; see the notes after the results.", "values": {"largest_r_pm_per_V": 0.45, "largest_n3r_pm_per_V": 4.74, "largest_n3r_over_the_permittivity_along_the_field_pm_per_V": 0.63, "of_the_largest_r": {"light_polarised": "at θ = 22° from z and φ = 90° from x", "field": "at θ = 22° from z and φ = 90° from x", "electrons_part_pm_per_V": -0.37, "ions_part_pm_per_V": 0.82, "clamped_permittivity_along_the_field": 7.54, "vibrations_that_give_most": [{"frequency_cm-1": 232, "part_pm_per_V": 0.67, "kinetic_energy": "85% on Mg and 15% on Te"}, {"frequency_cm-1": 300, "part_pm_per_V": 0.14, "kinetic_energy": "97% on Mg"}, {"frequency_cm-1": 232, "part_pm_per_V": 0.13, "kinetic_energy": "83% on Mg and 17% on Te"}]}, "r_pm_per_V": {"r33": -0.44, "r51": -0.25, "r42": -0.24, "r23": -0.23, "r13": -0.17}, "electrons_parts_pm_per_V": {"r33": 0.74, "r51": -0.52, "r42": -0.54, "r23": -0.56, "r13": -0.54}, "ions_parts_pm_per_V": {"r33": -1.18, "r51": 0.27, "r42": 0.3, "r23": 0.32, "r13": 0.37}, "refractive_indices_for_light_polarised": {"along a": 2.173, "along b": 2.178, "along c": 2.204}}, "structure": {"cell": {"a": 8.837, "b": 7.648, "c": 7.172}, "sites": [["Mg", "2a", 0, 0.1335, 0], ["Mg", "2a", 0, 0.8259, 0.4546], ["Mg", "4b", 0.2308, 0.6783, 0.0009], ["Te", "2a", 0, 0.1581, 0.6114], ["Te", "4b", 0.2481, 0.3301, 0.1127], ["S", "2a", 0, 0.8285, 0.1112]], "relaxed_in": "r²SCAN+rVV10", "starting_structure": "a calculated one from the Alexandria database"}, "ground_state": {"method": "r²SCAN+rVV10", "program": "dft", "energy_above_hull_meV_per_atom": 28, "magnetic_order": "none"}, "notes_on_the_results": {"notes": ["The electrons' response keeps r²SCAN's own gap, which is about 3.1 eV on its k-mesh, though a mesh can miss the band edges. The cell is clamped, as above its acoustic resonances, so the part that a piezoelectric strain adds is left out.", "The product n³r is largest for about the same light and field as r.", "The ratio of n³r to the clamped permittivity along the field is largest for about the same light and field as r.", "The structure was relaxed with older ones. The vibrations and the Born charges have the older ones too.", "The remaining notes are on the crystal's structure and ground state.", "Learned potentials relaxed some other structures of this formula and put them higher, and DFT didn't calculate them, so one may still be lower."]}, "run_times": {"this_property": ["r²SCAN+rVV10 finite-difference Γ-point phonons with their ground state (16 atoms, 24 k-points): 2.3 min on 16 vCPUs (AMD EPYC).", "r²SCAN DFPT permittivity and Born charges with their ground state (16 atoms, 24 k-points, further k-points of its own for the field's response): 40 s on 16 vCPUs (AMD EPYC).", "r²SCAN DFPT Raman tensors and χ⁽²⁾ with their ground state (16 atoms, 12 k-points, further k-points of its own for the field's response): 5.8 min on 16 vCPUs (Intel Xeon).", "Together these used 2.4 vCPU-hours."]}}